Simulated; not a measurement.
{"formula": "Ga3AlN4", "space_group": "Cm", "property": "point defect", "of": {"defect": "interstitial H"}, "method": {"name": "DD-RSH-CAM supercell at one k-point, with the atoms held where r²SCAN left them after a search in PBEsol, and corrected for its size", "program": "VASP 6.6.1, with our DFT code for the band gap and the permittivities, and pydefect 0.10.1 for the correction", "known_error": "Hydrogen's levels were 0.13 eV from measured ones on average in eight semiconductors, though in wide gaps it came out deep where a shallow state is also seen."}, "notes": ["Charges from +1 to −1 were calculated, in a supercell of 72 atoms whose images lie 9.5 Å apart. There, at one mean-value k-point, away from Γ, VASP relaxed eleven defect structures with PBEsol, and then, with r²SCAN, the best at each charge that the defect held. A relaxation stops, often at its first step in the second functional, once it is predicted to gain under 4 meV more in the first or 8 meV in the second, and that gain is counted. One that runs out of steps may have up to 50 meV left. The size correction (after Kumagai and Oba) uses a static permittivity of 9.0 to 10.1 by axis.", "Only its likeliest places were calculated, so a lower one may have been missed. Only the nearest neighbours are listed, so longer bonds may be left out.", "The remaining notes are on the crystal's structure and ground state.", "The gap in r²SCAN is typically 20 to 30% too narrow, by our tests."], "caution": "Some of these results are doubtful; see the notes after them.", "structure": {"cell": {"a": 11.647, "b": 3.164, "c": 5.477, "beta": 118.05}, "sites": [["Ga", "2a", 0, 0, 0], ["Ga", "2a", 0.2487, 0, 0.5817], ["Ga", "2a", 0.498, 0, 0.4964], ["Al", "2a", 0.7482, 0, 0.0808], ["N", "2a", 0.1908, 0, 0.1837], ["N", "2a", 0.4379, 0, 0.7712], ["N", "2a", 0.6879, 0, 0.6937], ["N", "2a", 0.9332, 0, 0.2651]], "relaxed_in": "r²SCAN", "starting_structure": "an ordered model of a disordered alloy, made by putting other elements into a structure from the Materials Project or the Crystallography Open Database and relaxing it with the learned potential PET-OMat"}, "values": {"host_band_gap_eV": 4.26, "stable_charges": [1, -1], "transition_levels": [{"charges": "+1/-1", "above_valence_band_eV": 3.33, "below_conduction_band_eV": 0.93}]}, "ground_state": {"method": "r²SCAN", "program": "our DFT code", "energy_above_hull_meV_per_atom": 4, "magnetic_order": "none"}, "notes_on_the_results": {"notes": ["VASP then ran DD-RSH-CAM on three of the defect's structures and on the perfect cell, with the atoms held. Those are the states that were stable in r²SCAN or might become so, and the hybrid hasn't tested any other charge. The valence-band top is the perfect cell's highest level, moved by r²SCAN's step from its k-point to the true top, and the gap of 4.3 eV is DD-RSH-CAM's by our DFT code. DD-RSH-CAM's share of exact exchange falls from 100% at short range to 20% at long range, which is the inverse of the crystal's electronic permittivity, and is half way between at 0.3 Å.", "As the Fermi level rises through the gap, the defect's charge goes from +1 to −1. (+1/−1) lies 3.33 eV above the valence-band top and 0.93 eV below the conduction-band bottom. It takes more than one electron at once (negative U), and there the charge 0 lies 0.79 eV higher.", "Counting from the valence-band top, the study from r²SCAN's energies, in HSE06's gap of 3.7 eV, has (+1/−1) at 2.78 eV. That puts (+1/−1) 0.95 eV below HSE06's conduction-band bottom.", "At a charge of +1, it has 1 N at 1.04 Å. At a charge of −1, it has 1 Al at 1.74 Å and 2 Ga at 1.84 Å.", "Another form of this crystal is 1 meV per atom lower, so this one may be unstable to a distortion that this supercell can't hold."]}, "run_times": {"this_property": ["Our DFT code, r²SCAN DFPT permittivity and Born charges with their ground state (8 atoms, 200 k-points, further k-points of its own for the field's response): 10 s on 16 vCPUs (AMD EPYC).", "Our DFT code, RPA@r²SCAN dielectric matrix at one q-point with its ground state (8 atoms, 6 k-points, 799 empty bands, 150 eV screening cutoff): 14 s on 4 vCPUs (AMD EPYC).", "Our DFT code, DD-RSH-CAM single point (8 atoms, 135 k-points): 35 s on 16 vCPUs (AMD EPYC).", "Our DFT code, r²SCAN single point (8 atoms, 120 k-points): 7 s on 4 vCPUs (AMD EPYC).", "Our DFT code, HSE06 single point (8 atoms, 135 k-points): 28 s on 16 vCPUs (AMD EPYC).", "Our DFT code, r²SCAN single point with band energies (8 atoms, 243 k-points, bands at 4 k-points): 7 s on 4 vCPUs (AMD EPYC).", "Our DFT code, r²SCAN DFPT Γ-point phonons, permittivity and Born charges with their ground state (8 atoms, 200 k-points, further k-points of its own for the field's response): 19 s on 16 vCPUs (AMD EPYC).", "pydefect, finite-size charge corrections, 13 runs: 2 to 4 s each on 4 vCPUs, summing to 33 s.", "Its runs, timed or not, include those on the perfect crystal, and the semilocal search for the defect's structures."]}}